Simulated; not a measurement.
{"formula": "Cs4La3BiS8", "space_group": "R-3m", "property": "refractive index and optical absorption", "method": {"name": "r²SCAN with spin–orbit coupling, by independent particles, with the shift that would give HSE06's gap without the coupling, and without excitons, local fields or phonons", "program": "dft", "known_error": "In our tests it missed 15 measured gaps of compounds of Tl, Pb or Bi by 0.4 eV on average, mostly too low, and eight refractive indices were 4% too high."}, "notes": ["Each transition is smeared by 0.1 eV, which limits how well an onset is placed.", "r²SCAN misplaces the f levels of La, so the transitions from or to them are unreliable.", "The remaining notes are on the crystal's structure and ground state.", "Without spin–orbit coupling, the gap in r²SCAN+rVV10 of a compound of Pb, Bi or Po can be far wider than the real one, as it is in PbTe and Bi₂Te₃.", "With spin–orbit coupling a gap in r²SCAN+rVV10 is usually too narrow, so it needn't be nearer the real one than the gap without."], "values": {"refractive_index_at_long_wavelengths": 2.28, "electronic_permittivity": 5.21, "refractive_index_at_589_nm": 2.44, "refractive_index_at_589_nm_by_polarisation": {"across c": 2.5, "along c": 2.33}, "birefringence_at_long_wavelengths": 0.119, "birefringence_at_589_nm": 0.165, "abbe_number": 9.0, "onset_of_direct_absorption_at_1_per_μm_eV": 3.05, "onset_above_band_gap_eV": 0.23, "onset_of_direct_absorption_at_10_per_μm_eV": 3.15, "direct_absorption_at_589_nm_per_μm": 0, "efficiency_of_an_ideal_solar_cell_0.5_μm_thick_by_direct_absorption_percent": 3.6}, "structure": {"cell": {"a": 8.545, "c": 24.095}, "sites": [["Cs", "3a", 0, 0, 0], ["Cs", "9e", 0.5, 0, 0], ["La", "9d", 0.5, 0, 0.5], ["Bi", "3b", 0, 0, 0.5], ["S", "6c", 0, 0, 0.23], ["S", "18h", 0.1647, 0.8353, 0.5633]], "relaxed_in": "r²SCAN+rVV10", "starting_structure": "a calculated one from the Alexandria database"}, "ground_state": {"method": "r²SCAN+rVV10", "program": "dft", "energy_above_hull_meV_per_atom": 2, "magnetic_order": "none"}, "notes_on_the_results": {"notes": ["Every transition is moved up by 0.53 eV, which without the coupling would make the least direct gap 3.48 eV, as in HSE06. The coupling narrows r²SCAN's least direct gap by 0.43 eV, to 2.52 eV, which the shift makes 3.05 eV. It narrows r²SCAN's band gap by 0.28 eV, and the same change turns the 3.10 eV in HSE06 into 2.82 eV. The calculated cell is nearly 4 copies of a smaller one, whose bands it folds together, so the least direct gap here may be an indirect gap of that smaller cell.", "Up to 10 eV, the mean ε₂, smoothed by 0.1 eV, has peaks of 3.1 at 3.3 eV, 5.0 at 4.0 eV, 6.7 at 5.3 eV and 6.6 at 7.7 eV.", "Sunlight (AM1.5G) offers 2.9 mA/cm² above the band gap of 2.82 eV, of which a film 500 nm thick on a mirror, with no reflection at its front, absorbs 1.6 by direct transitions. With only the radiative loss of a perfect absorber with that gap, a film's efficiency would be 3.6%.", "Without the coupling, by the same functional and shift, absorption would reach 1 per μm at 3.60 eV, which is 0.50 eV above its band gap of 3.10 eV; the index at 589 nm would be 2.39; the Abbe number would be 12.6; a film's efficiency would be 0.9%."]}, "run_times": {"this_property": ["r²SCAN single point, 2 runs (16 atoms): 13 s (25 k-points) and 38 s (108 k-points) on 4 vCPUs (Intel Xeon).", "r²SCAN single point with band energies (16 atoms, 25 k-points, bands at 29 k-points): 13 s on 16 vCPUs (Intel Xeon).", "r²SCAN single point with band energies (16 atoms, 25 k-points, bands at 17 k-points): 37 s on 4 vCPUs (Intel Xeon).", "HSE06 single point with band energies (16 atoms, 25 k-points, bands at 3 k-points): 33 s on 16 vCPUs (Intel Xeon).", "r²SCAN+SOC single point with band energies (16 atoms, 25 k-points, with a search for the band edges over many further k-points): 29 s on 16 vCPUs (Intel Xeon).", "r²SCAN+SOC single point with independent-particle optics (16 atoms, 4×4×4 k-mesh, 12×12×12 k-mesh for the optics, 380 bands): 7.6 min on 16 vCPUs (AMD EPYC).", "r²SCAN single point with independent-particle optics (16 atoms, 4×4×4 k-mesh, 12×12×12 k-mesh for the optics, 190 bands): 86 s on 16 vCPUs (Intel Xeon).", "r²SCAN single point with independent-particle optics (16 atoms, 50 k-points, 190 bands, k·p interpolation between the k-points): 2.9 min on 4 vCPUs (Intel Xeon).", "Together these used 3.0 vCPU-hours."]}}